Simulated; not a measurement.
{"formula": "C13H11ClO3S", "space_group": "P-1", "property": "relaxed structure and formation energy", "method": {"name": "r²SCAN+rVV10", "program": "dft", "known_error": "On molecular and organic crystals with hydrogen in our tests, none with a Hubbard U, it put 14 formation energies 0.1 eV per atom below their measured enthalpies, and made volumes 5% too small, on average. Its competing phases and elements may have used any of our builds. Put on one zero, their energies agreed within 0.13 meV per atom in nine of ten, but about one magnetic run in fifty ended in another state."}, "notes": ["The hull is built from a list of measured and predicted phases of these elements, in the same method. Most of those were relaxed by a learned potential and then loosely by DFT, which in a few left the potential's cell as it was.", "The formation energy leaves out zero-point energy, which matters with so much hydrogen.", "The cohesive energy is relative to free atoms, and not to free molecules.", "An organic compound can lie far above the hull and still keep, since its bonds change only over high barriers.", "The groups are judged by their atoms' distances, and leave out bonds to metals.", "A label such as C1 counts that element's sites, in the structure's order.", "The formation energy is relative to graphite, H₂ molecules, O₂ molecules, orthorhombic S₈ and Cl₂ molecules.", "Our list of phases has no other structure of this formula, so none was compared.", "In a crystal of molecules, the gap in r²SCAN+rVV10 was typically 35 to 45% narrower than by G₀W₀ in our tests."], "structure": {"cell": {"a": 7.328, "b": 8.495, "c": 9.811, "alpha": 93.37, "beta": 97.45, "gamma": 95.63}, "sites": [["C", "2i", 0.0284, 0.2737, 0.0249], ["C", "2i", 0.0195, 0.6252, 0.7475], ["C", "2i", 0.0912, 0.3081, 0.1653], ["C", "2i", 0.15, 0.2018, 0.9323], ["C", "2i", 0.149, 0.6919, 0.027], ["C", "2i", 0.1961, 0.5931, 0.8024], ["C", "2i", 0.1905, 0.8925, 0.4003], ["C", "2i", 0.2122, 0.0393, 0.4739], ["C", "2i", 0.2622, 0.6262, 0.9417], ["C", "2i", 0.2687, 0.7644, 0.4566], ["C", "2i", 0.3108, 0.0593, 0.6053], ["C", "2i", 0.3667, 0.7846, 0.5883], ["C", "2i", 0.3867, 0.9313, 0.663], ["H", "2i", 0.0304, 0.4032, 0.3608], ["H", "2i", 0.1242, 0.072, 0.9238], ["H", "2i", 0.1142, 0.8789, 0.2976], ["H", "2i", 0.1247, 0.2417, 0.8285], ["H", "2i", 0.153, 0.1398, 0.4296], ["H", "2i", 0.2299, 0.2851, 0.2064], ["H", "2i", 0.2, 0.7145, 0.1359], ["H", "2i", 0.2585, 0.6501, 0.3995], ["H", "2i", 0.2961, 0.2323, 0.9712], ["H", "2i", 0.3326, 0.1735, 0.6628], ["H", "2i", 0.3987, 0.5992, 0.9836], ["O", "2i", 0.2241, 0.4319, 0.5742], ["O", "2i", 0.4587, 0.6632, 0.6457], ["O", "2i", 0.4763, 0.4305, 0.7692], ["S", "2i", 0.3377, 0.511, 0.6934], ["Cl", "2i", 0.4882, 0.043, 0.1738]], "relaxed_in": "r²SCAN+rVV10", "before_relaxation": {"source": "a measured one from the Crystallography Open Database", "space_group": "P-1", "cell": {"a": 7.487, "b": 8.675, "c": 10.277, "alpha": 95.38, "beta": 97.89, "gamma": 96.4}, "sites": [["C", "2i", 0.0217, 0.2704, 0.0318], ["C", "2i", 0.0267, 0.628, 0.7466], ["C", "2i", 0.0817, 0.3036, 0.1689], ["C", "2i", 0.1413, 0.1958, 0.9419], ["C", "2i", 0.1507, 0.694, 0.0196], ["C", "2i", 0.1981, 0.5938, 0.8013], ["C", "2i", 0.1998, 0.8697, 0.4072], ["C", "2i", 0.2183, 0.019, 0.4779], ["C", "2i", 0.2619, 0.6262, 0.9372], ["C", "2i", 0.2782, 0.7476, 0.4645], ["C", "2i", 0.313, 0.0465, 0.6056], ["C", "2i", 0.3708, 0.7764, 0.5934], ["C", "2i", 0.3888, 0.9243, 0.6646], ["H", "2i", 0.015, 0.391, 0.34], ["H", "2i", 0.113, 0.094, 0.929], ["H", "2i", 0.129, 0.849, 0.319], ["H", "2i", 0.13, 0.236, 0.853], ["H", "2i", 0.164, 0.098, 0.437], ["H", "2i", 0.201, 0.281, 0.206], ["H", "2i", 0.203, 0.714, 0.113], ["H", "2i", 0.268, 0.642, 0.413], ["H", "2i", 0.276, 0.226, 0.976], ["H", "2i", 0.335, 0.149, 0.652], ["H", "2i", 0.378, 0.605, 0.975], ["O", "2i", 0.2264, 0.4274, 0.5787], ["O", "2i", 0.4613, 0.6584, 0.6541], ["O", "2i", 0.4723, 0.4308, 0.7704], ["S", "2i", 0.3388, 0.5092, 0.6959], ["Cl", "2i", 0.4898, 0.0392, 0.1744]]}}, "values": {"formation_energy_eV_per_atom": -0.197, "energy_above_hull_meV_per_atom": 241, "cohesive_energy_eV_per_atom": 4.98, "band_gap_eV": 3.74, "gap_is_direct": false, "least_direct_gap_eV": 3.77, "density_g_per_cm3": 1.56, "volume_Å3_per_atom": 10.36, "magnetic_order": "none", "covalent_groups_of_non_metals_per_formula_unit": {"C13H11ClO3S": 1}, "dimensions_of_bonding": 0, "is_polar": false, "nearest_neighbours_Å": {"C–H": 1.08, "C–C": 1.38, "C–O": 1.39, "O–S": 1.43, "C–Cl": 1.73}, "neighbours": {"C1": "3 C (2 at 1.40 and 1 at 1.50 Å)", "C2, C3, C5, C7, C8, C9, C10 and C11": "1 H at 1.08 Å and 2 C at 1.38 to 1.40 Å (C–C–C 119 to 121°)", "C4": "3 H (2 at 1.09 and 1 at 1.10 Å) and 1 C at 1.50 Å", "C6": "2 C at 1.39 Å (121° apart) and 1 S at 1.75 Å", "C12": "2 C at 1.39 Å and 1 O at 1.39 Å", "C13": "2 C at 1.39 Å (120° apart) and 1 Cl at 1.73 Å", "H1, H2, H3, H4, H5, H6, H7, H8, H9, H10 and H11": "1 C at 1.08 to 1.10 Å", "O1 and O3": "1 S at 1.43 Å", "O2": "1 C at 1.39 Å and 1 S at 1.62 Å (C–O–S 119°)", "S": "3 O (2 at 1.43 and 1 at 1.62 Å, the nearest two 120° apart) and 1 C at 1.75 Å", "Cl": "1 C at 1.73 Å"}, "lowest_mixture_of_other_formulas": [{"formula": "C", "share_of_atoms": 0.414}, {"formula": "(H3O)Cl·2H2O", "space_group": "Cc", "share_of_atoms": 0.379, "formation_energy_eV_per_atom": -1.036, "structure_is_from": "the Materials Project"}, {"formula": "CH4", "space_group": "I-43m", "share_of_atoms": 0.172, "formation_energy_eV_per_atom": -0.258, "structure_is_from": "the Materials Project"}, {"formula": "S", "share_of_atoms": 0.035}], "energy_above_that_mixture_meV_per_atom": 241}, "measured": ["Measured at 100 K: a = 7.487 Å, b = 8.675 Å, c = 10.277 Å, α = 95.38°, β = 97.89° and γ = 96.40° (Acta Crystallographica E, 2003; COD 2202151). The relaxed volume is 8.0% smaller. In the measured cell, the relaxed fractional coordinates put every atom but H within 0.24 Å of its measured place, and every H within 0.40 Å. A measured place of H is often rough, above all where it was found with X-rays, which hardly see H and put it too near the atom that it is bonded to."], "notes_on_the_results": {"notes": ["DFT reaches this structure both by itself and after a learned potential has taken the relaxation's first steps. No distortion of lower symmetry was looked for, except any that an order of spins or orbitals brings, so the crystal may be unstable against one.", "Its volume ends 8% smaller than in the measured structure from which it began. The calculation leaves out thermal and zero-point expansion.", "The strongest bonds, judged by their lengths, form separate C₁₃H₁₁O₃SCl groups, and the shortest contact between those is H–H at 2.14 Å. Between atoms other than H it is C–C at 3.23 Å.", "No moments survive from a start with parallel spins.", "The band gap is indirect, from the zone-boundary point k = (−0.5, 0.5, 0.5) to the zone-boundary point k = (0.5, 0, 0). The least direct gap lies at the zone-boundary point k = (0.5, 0, 0). Here k is in the reciprocal axes of the conventional cell."]}, "run_times": {"relaxation_and_ground_state": ["The learned potential PET-MAD, first guess at the structure, which DFT may not use (58 atoms): 27 s on 4 vCPUs (AMD EPYC).", "r²SCAN+rVV10 single point, 2 runs (58 atoms, 18 k-points, spin-polarised): 14 s each on 16 vCPUs (AMD EPYC).", "r²SCAN+rVV10 relaxation, 4 runs (58 atoms): from 9 s (20 k-points, 2 steps) to 37 s (18 k-points, 16 steps) on 16 vCPUs (AMD EPYC), summing to 96 s.", "r²SCAN+rVV10 single point with band energies, 2 runs (58 atoms, 20 k-points): 19 s (bands at 53 k-points) and 22 s (bands at 95 k-points) on 16 vCPUs (AMD EPYC).", "Together these used 46 vCPU-minutes."]}}